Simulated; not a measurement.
{"formula": "Cu3GeO4", "space_group": "Pmn2_1", "property": "orbital make-up of the electronic states", "method": {"name": "r²SCAN+U (U = 3 eV on Cu), with Löwdin's projections of the states", "program": "our DFT code", "known_error": "In our tests on eleven compounds of Cr to Ni, VASP's U, which acts on other orbitals than our DFT code's, gave the d states 1 to 9 points more of the valence edge, in one made the lowest empty state another band's, and moved the d states' centre up by up to 0.4 eV and the anion's p down by up to 0.6 in the five where those were compared, while another choice of orbitals often changes a share by 10 to 60% of itself."}, "notes": ["Our DFT code projects the states on free atoms' orbitals, made orthogonal by Löwdin's method, and our own script averages over energy, so counts and shares are approximate.", "A shell's centre is the mean energy of the middle 80% of its filled states, over all its element's atoms, and its marks are the means around their 10% and 90% points. Its count includes its share of the bonds, so a formally empty shell has one too.", "What a shell has below the lowest energy that is counted, as in the 2s bands of N, O and F, is left out, so its count can be short.", "Energies are from the Fermi level, and states are counted down to −12 eV, or −17 for Ge 4s. A shell may have gaps between its marks, so its centre is a mean and needn't be a level. Weight in a distant band can pull a mark far out, and the centre too.", "The U lowers the filled states of the shell that it acts on and raises the empty ones, so these figures depend on its size.", "Densities of states are of both spins, and are converged to about 5%, except beside narrow peaks and in dips. Those at the Fermi level are averaged over about 0.1 eV, so beside a steep edge they take in its tail.", "The rest of the states lies in shells that aren't named, such as most elements' outer s, or in no orbital, as between the atoms. Most metals' empty p shells aren't projected on, so their neighbours' counts and shares take in part of that weight.", "The remaining notes are on the crystal's structure and ground state.", "r²SCAN+U can choose the wrong magnetic order, or give one to a crystal that really has none."], "caution": "The crystal's structure or ground state is in some doubt; see the notes after the results.", "structure": {"cell": {"a": 6.432, "b": 5.514, "c": 5.208}, "sites": [["Cu", "2a", 0, 0.2189, 0], ["Cu", "4b", 0.2187, 0.6332, -0.0035], ["Ge", "2a", 0, 0.8759, 0.4648], ["O", "2a", 0, 0.1726, 0.5794], ["O", "2a", 0, 0.8722, 0.1237], ["O", "4b", 0.2164, 0.7094, 0.5763]], "relaxed_in": "r²SCAN+U (U = 3 eV on Cu)", "starting_structure": "a calculated one from the Alexandria database"}, "values": {"filled_shells": {"Cu 3d": {"electrons_per_atom": 9.6, "centre_eV": -2.61, "lower_mark_eV": -5.4, "upper_mark_eV": -1.0}, "Ge 4s": {"electrons_per_atom": 0.5, "centre_eV": -9.18, "lower_mark_eV": -9.4, "upper_mark_eV": -5.5}, "Ge 4p": {"electrons_per_atom": 1.0, "centre_eV": -6.28, "lower_mark_eV": -7.3, "upper_mark_eV": -2.5}, "O 2p": {"electrons_per_atom": 5.1, "centre_eV": -4.89, "lower_mark_eV": -7.6, "upper_mark_eV": -1.6}}, "states_at_the_fermi_level_per_eV_per_atom": 0.083, "mean_states_per_eV_per_atom_in_ranges_from_the_fermi_level": {"−1.5 to 0 eV": 0.69, "−0.3 to 0 eV": 0.24, "0 to 0.3 eV": 0.24, "0 to 1.5 eV": 0.096}, "shares_at_the_fermi_level_percent": {"Cu 3d": 68, "O 2p": 25, "Ge 4p": 1, "the rest": 6}, "states_at_the_fermi_level_per_eV_per_atom_of_its_element": {"Cu 3d": 0.15, "Ge 4s": 0.002, "Ge 4p": 0.004, "O 2p": 0.042}}, "ground_state": {"method": "r²SCAN+U", "program": "our DFT code", "energy_above_hull_meV_per_atom": 91, "magnetic_order": "ferromagnetic", "kind_of_order_is_decided_in_this_method": false}, "notes_on_the_results": {"notes": ["Within 1.5 eV of the Fermi level the density of states, per eV and atom and averaged over about 0.1 eV, is highest (1.35) at −1.00 eV. It stays above half of that from −2.33 to −0.73 eV, which reaches beyond those 1.5 eV. Within 1.5 eV of the Fermi level it is lowest (0.009) at +0.75 eV.", "The remaining notes are on the crystal's structure and ground state.", "The magnetic order is undecided, since the lowest states are too close to rank with confidence.", "The gap depends on the order: in r²SCAN+U and on the same k-points, another state, with opposed spins and no net moment, has a gap of 0.25 eV.", "The electrons with a U may settle in several states, and this is the lowest that a search found in this cell.", "The crystal comes out as a metal with its U, which suits insulators: a U favours moments, and an order of charges or orbitals that would open a gap can be missed."]}, "run_times": {"this_property": ["Our DFT code, r²SCAN+U single point with density of states (16 atoms, 294 k-points, 1,560-point k-mesh for the density of states, spin-polarised): 2.1 min on 16 vCPUs (AMD EPYC)."]}}